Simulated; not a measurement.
{"formula": "Bi2WO4(TeO3)2", "space_group": "C2/c", "property": "point defect", "of": {"defect": "O vacancy", "site": ["O", "8f", 0.0021, 0.0961, 0.8998]}, "method": {"name": "r²SCAN+rVV10 supercell at one k-point, searched from several starting structures in PBEsol, corrected for its size, and set against HSE06's band edges", "program": "VASP 6.6.1, with our DFT code for the band edges and the permittivity, and pydefect 0.10.1 for the correction", "known_error": "Seven anion vacancies' levels were 0.6 eV from measured ones on average; formation energies were 0.5 eV off for Schottky and Frenkel pairs, nearly all in halides, and a like calculation of neutral oxygen vacancies was 0.8 eV off."}, "notes": ["The remaining notes are on the crystal's structure and ground state.", "Without spin–orbit coupling, a wide gap in r²SCAN+rVV10 of an oxide of Bi is typically within about 10% of the measured edge of absorption.", "With spin–orbit coupling a gap in r²SCAN+rVV10 is usually too narrow, so it needn't be nearer the real one than the gap without."], "caution": "The crystal's structure or ground state is in some doubt; see the notes after the results.", "values": {"host_band_gap_eV": 3.9, "stable_charges": [2, 0], "transition_levels": [{"charges": "+2/0", "above_valence_band_eV": 2.03, "below_conduction_band_eV": 1.88}], "formation_energy_with_fermi_level_at_valence_band_top_eV": {"+2": -2.64, "+1": -0.39, "0": 1.42, "-1": 6.1, "-2": 9.44}, "formation_energy_with_fermi_level_in_mid_gap_eV": 1.27, "growth_for_these_energies": {"favours_the_defect": "most", "chemical_potentials_from_elements_at_0_K_eV": {"O": -1.72}, "in_equilibrium_with": ["elemental Te", "solid Bi₂WO₆ from the Materials Project"]}, "opposite_growth": {"chemical_potentials_from_elements_at_0_K_eV": {"O": -1.1}, "in_equilibrium_with": ["O₂ gas at 1000 K and 1 bar"], "adds_to_formation_energy_eV": 0.62}, "capture_of_a_carrier": {"charge_before": 1, "captures": "electron", "zero_phonon_line_eV": 2.1, "relaxation_energy_eV": 0.67, "mean_phonon_energy_meV": 55, "huang_rhys_factor": 12.1, "classical_barrier_to_nonradiative_capture_eV": 0.77, "emission_peak_if_radiative_eV": 1.43, "emission_width_at_300_K_eV": 0.51}}, "structure": {"cell": {"a": 12.478, "b": 5.584, "c": 12.224, "beta": 91.19}, "sites": [["Bi", "8f", 0.0921, 0.2443, 0.0463], ["W", "4e", 0, 0.8142, 0.25], ["Te", "8f", 0.1928, 0.2682, 0.3581], ["O", "8f", 0.0021, 0.0961, 0.8998], ["O", "8f", 0.0761, 0.3942, 0.4383], ["O", "8f", 0.1101, 0.3849, 0.7409], ["O", "8f", 0.1156, 0.1096, 0.2453], ["O", "8f", 0.2186, -0.0024, 0.4499]], "relaxed_in": "r²SCAN+rVV10", "starting_structure": "a calculated one from the Materials Project"}, "ground_state": {"method": "r²SCAN+rVV10", "program": "our DFT code", "energy_above_hull_meV_per_atom": 0, "magnetic_order": "none"}, "notes_on_the_results": {"notes": ["Charges from +2 to −2 were calculated, in a supercell of 90 atoms whose images lie 10.4 Å apart. There, at one mean-value k-point, away from Γ, VASP relaxed 18 defect structures with PBEsol, and then, with r²SCAN+rVV10, the best at each charge that the defect held. A relaxation stops, often at its first step in the second functional, once it is predicted to gain under 4 meV more in the first or 8 meV in the second, and that gain is counted. One that runs out of steps may have up to 50 meV left. The size correction (after Kumagai and Oba) uses a static permittivity of 17 to 32 by axis. Of three sites it is on the one that is lowest at a charge of +2, by 0.10 and 0.13 eV in PBEsol. Its other charges were started only there, and on another site its levels may differ. Of the five sites that O has, only three were calculated.", "Aligned by the mean electrostatic potential, HSE06's valence-band top lies 0.50 eV below r²SCAN+rVV10's, and its conduction-band bottom 0.35 eV above r²SCAN+rVV10's, whose gap is 3.06 eV with the supercell's settings. These values leave out spin–orbit coupling, which narrows the ground state's gap by 0.27 eV. Unless it is said below, a deep level stays put while those edges move, so its depth changes by that edge's shift.", "The level (+2/0) takes more than one electron at once (negative U), and there the charge +1 lies 0.22 eV higher. No negative state was found to be stable in the gap (though the crossing (0/−2) lies only 0.10 eV inside the conduction band).", "At a charge of +2, one O atom nearby moves 2.0 Å, into the empty site (so that the vacancy is then on that atom's site), and then has 1 W at 1.82 Å. At a charge of 0, one O atom nearby moves 2.6 Å, into the empty site (so that the vacancy is then on that atom's site), and then has 1 W at 1.88 Å and 1 Bi at 2.28 Å.", "At a charge of −2 it or the atoms near it can rearrange, but the best such structure that was found misses being stable by 0.21 eV where it comes nearest: its nearest W (at first 1.90 Å away) moves about 0.2 Å inwards, and its nearest Bi (at first 2.25 Å away) moves about 0.55 Å inwards.", "At a charge of +1 the defect can capture an electron from the conduction-band bottom, which frees 2.10 eV. The atoms then move, by 3.3 amu^½ Å in mass-weighted distance, and give 0.67 eV to phonons, so the emission peaks at 1.43 eV. Of that relaxation, 0.24 eV is the correction for the cell's size, mostly for the ions' polarisation beyond it. The motion and its forces are only those within the cell. By the forces that set off that motion, the phonons' mean energy is 55 meV, and so the Huang–Rhys factor is 12. That makes the band 0.45 eV wide at half its height in the cold, and 0.51 eV at 300 K. The two states' parabolas cross 0.77 eV up, which is the classical barrier to capture without light. Any error in HSE06's gap passes into these energies. This capture is at the level (+1/0), 1.81 eV above the valence-band top and 2.10 eV below the conduction-band bottom. That isn't among the levels above, since the state at a charge of +1 misses being stable by 0.22 eV where it comes nearest. In that state, with one unpaired electron and 56% of the atoms' spin on one Te, one O atom nearby moves 2.4 Å, into the empty site (so that the vacancy is then on that atom's site), and then has 1 W at 1.87 Å. Stiff modes rule the phonons' mean energy, so the Huang–Rhys factor is a lower bound. The electron is taken from its band's edge, though by this method it first traps itself in this crystal, by 0.42 eV, which would lower the zero-phonon line by as much. In our tests in GaN, this method's emission peaks were 0.15 to 0.9 eV too low.", "O₂ is taken as no richer than at 1000 K and 1 bar, and all else is at 0 K. With the Fermi level less than 1.32 eV above the valence-band top its energy is below zero, so it would form until it had pushed the Fermi level back.", "At a charge of +2 and 0 the vacancy has moved from the site that is named to a neighbouring one, which may be of another kind. Only the nearest neighbours are listed, so longer bonds may be left out. In such a compound of Bi and W, HSE06's gap may be too wide as well as too narrow, and the levels' depths err with it. The edges' error also passes into the formation energies of charged states, and of those with a shallow or localised carrier.", "The remaining notes are on the crystal's structure and ground state.", "The ground state's band edges weren't searched for again with spin–orbit coupling, so its gap with that may be too wide."]}, "run_times": {"this_property": ["Our DFT code, r²SCAN single point (30 atoms, 24 k-points): 17 s on 4 vCPUs (AMD EPYC).", "Our DFT code, r²SCAN single point (30 atoms, 108 k-points): 17 s on 16 vCPUs (AMD EPYC).", "Our DFT code, r²SCAN single point with band energies, 2 runs (30 atoms, 24 k-points): 10 s (bands at 44 k-points) and 10 s (bands at 12 k-points) on 16 vCPUs (AMD EPYC).", "Our DFT code, HSE06 single point with band energies (30 atoms, 24 k-points, bands at 1 k-point): 2.9 min on 16 vCPUs (AMD EPYC).", "Our DFT code, r²SCAN single point with band energies (30 atoms, 60 k-points, bands at 4 k-points): 19 s on 16 vCPUs (Intel Xeon).", "Our DFT code, r²SCAN DFPT Γ-point phonons, permittivity and Born charges with their ground state (30 atoms, 24 k-points, further k-points of its own for the field's response): 1.8 min on 16 vCPUs (Intel Xeon).", "pydefect, finite-size charge corrections, 19 runs: 2 to 4 s each on 4 vCPUs (Intel Xeon), summing to 54 s.", "Its runs, timed or not, include those on the perfect crystal, and any on an element, but not those behind its hull of competing phases."]}}